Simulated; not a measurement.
{"material": "Pnma GeSe(100) on P-3m1 Ag₂BaS₂(0001)", "family": "junctions of semiconductors and insulators", "design": {"substrate": "Ag2BaS2", "film": "GeSe", "fit": 1}, "method": "One abrupt interface between two stoichiometric slabs in vacuum, at 0 K, with the film strained to the substrate. Indices are on the axes of each space group's standard setting. Each crystal was relaxed beforehand in r²SCAN+rVV10 in VASP. The learned potential PET-MAD ranked its faces and endings, and with D3 chose the arrangement, and but for magnetic metals and some other magnets set the film's thinning and inner displacements and each slab's far face, which DFT holds as they are. r²SCAN+rVV10 in our DFT code (PAW, 480 eV, dipole correction) relaxed up to 6 Å on each side of the interface, and the same atoms of each slab alone, for up to three pairs of endings. The values are those of the pair with the highest work of separation less the cost of its two cuts, which is the potential's less what the bare slabs gain in DFT. Band edges are those of the unstrained bulk crystals in HSE06, plus any spin–orbit shift from r²SCAN in VASP, lined up by the atoms' potentials in each slab's middle, and followed to the interface along any field there.", "check_against_measurements": {"summary": "The valence offsets were compared with published measurements on 103 pairs, whatever face was measured, and the conduction offsets on 40, many of them derived from measured gaps. They were 0.91 and 0.93 eV off (root mean square). Half of the valence offsets were within 0.38 eV, but 19 missed by over 1 eV, and the worst by 3.9 eV. Sorted afterwards, those with a face that is said to be made neutral by a partly filled plane, or with a warning of a field, did no better than predicting no change, and those with a gap of over 6 eV were about 1.2 eV off. The work and the dipole are unchecked. About a fifth of the library was added after this comparison: most of its magnets, ordered alloys and semimetals, every crystal of over 24 atoms, and those with Pr, Nd or a noble gas.", "properties": {"valence offset": {"bar": "missed, with a mean error in a change of 0.92 eV, against a bar of 0.35 and 1.76 for predicting no change", "least_change_taken_as_resolved": "0.95 eV"}, "conduction offset": {"bar": "missed, with a mean error in a change of 0.70 eV, against a bar of 0.35 and 1.42 for predicting no change", "least_change_taken_as_resolved": "0.95 eV"}}}, "warnings": ["Nothing tests how far the two crystals would react in time, or whether this interface could be grown. Other faces, endings or oxygen contents can give very different values."], "caution": "Some of these results are doubtful; see the notes after them.", "substrate": {"formula": "Ag2BaS2", "space_group": "P-3m1", "lattice_lengths_A": [4.353, 4.353, 7.203], "face": "(0001)", "cells_in_the_ending": 1, "outer_planes_before_relaxing": "Ag, S at 0.9 Å, Ba at 2.7 Å", "on_the_relaxed_bare_face": "each element's outermost atom lies at a depth of 0.0 Å for Ag, 0.5 Å for S and 2.4 Å for Ba", "hse06_gap_eV": 1.99, "r2scan_rvv10_gap_without_spin_orbit_coupling_eV": 1.36, "spin_orbit_coupling_included": true, "bare_ionisation_energy_eV": 5.6, "bare_electron_affinity_eV": 3.61}, "film": {"formula": "GeSe", "space_group": "Pnma", "lattice_lengths_A": [10.904, 3.785, 4.571], "face": "(100)", "cells_in_the_ending": 1, "outer_planes_before_relaxing": "GeSe, GeSe at 2.6 Å", "on_the_relaxed_bare_face": "each element's outermost atom lies at a depth of 0.0 Å for Ge and 0.2 Å for Se", "note": "The lattice lengths are the unstrained crystal's, and the bare levels the strained film's.", "hse06_gap_eV": 1.33, "r2scan_rvv10_gap_without_spin_orbit_coupling_eV": 1.04, "spin_orbit_coupling_included": true, "bare_ionisation_energy_eV": 4.86, "bare_electron_affinity_eV": 3.52}, "fit": "2 cells of GeSe(100) on 2 of Ag₂BaS₂(0001), with [001] along [11-20], in 32.8 Å² and 80 atoms; the film is strained by −0.4% and −4.8% in the plane and +1.3% along its normal", "values": {"valence_offset_eV": 0.45, "conduction_offset_eV": -0.2, "work_of_separation_J_per_m2": 0.64, "shortest_distance_across_A": 2.7, "interface_dipole_eV": -0.29, "alignment": "straddling (type I), with the lower conduction edge in GeSe and the higher valence edge in GeSe"}, "standard_errors": {}, "definitions": {"valence_offset_eV": "The film's valence edge less the substrate's.", "conduction_offset_eV": "The film's conduction edge less the substrate's.", "work_of_separation_J_per_m2": "The energy to part the interface into two relaxed slabs, with the film still strained.", "shortest_distance_across_A": "The shortest distance between an atom of the substrate and one of the film.", "interface_dipole_eV": "How far joining raises the film's levels against the substrate's, from where a common vacuum level puts them."}, "search": ["the learned potential PET-MAD, with D3's dispersion, relaxed 32 placings, and has a work of separation of 0.68 J/m² for this one", "Ag₂BaS₂ ends, before relaxing and in one cell of its face, in Ag, S at 0.9 Å, Ba at 2.7 Å", "GeSe ends, before relaxing and in one cell of its face, in GeSe, GeSe at 2.6 Å"], "other_endings": [], "bonding": "shortest distance across 2.70 Å (Ge–Ag, the film's atom first); contacts within 1.17 times their covalent radii and 0.7 Å of both atoms' shortest: Ge–Ag 6.1 per nm² at 2.70–2.97 Å, Se–Ag 3.0 per nm² at 3.06 Å", "structure": {"cell_A": [[4.353, 0.0, 0.0], [0.0, 7.539, 0.0], [0.0, 0.0, 67.2]], "symbols": "Ag S Ba S Ag Ag S Ba S Ag Ag S Ba S Ag Ag S Ba S Ag Ag S Ba S Ag Ag S Ba S Ag Ag S Ba S Ag Ag S Ba S Ag Ge Se Se Ge Ge Se Se Ge Ge Se Se Ge Ge Se Se Ge Ge Se Se Ge Ge Se Se Ge Ge Se Se Ge Ge Se Se Ge Ge Se Se Ge Ge Se Se Ge", "substrate_atoms": 40, "positions_from_the_learned_potential_A": [[2.18, 1.26, 6.53], [0.0, 2.51, 7.0], [0.0, 0.0, 8.93], [2.18, 1.26, 10.77], [0.0, 2.51, 11.66], [2.18, 1.26, 13.44], [0.0, 2.51, 14.31], [0.0, 0.0, 16.15], [2.18, 1.26, 17.99], [0.0, 2.51, 18.86], [2.18, 1.26, 20.64], [0.0, 2.51, 21.51], [0.0, 0.0, 23.35], [2.18, 1.26, 25.2], [0.0, 2.51, 26.06], [2.18, 1.26, 27.84], [0.0, 2.51, 28.72], [0.0, 7.52, 30.58], [2.17, 1.25, 32.4], [4.34, 2.48, 33.15], [0.0, 5.02, 6.53], [2.18, 6.28, 7.0], [2.18, 3.77, 8.93], [0.0, 5.02, 10.77], [2.18, 6.28, 11.66], [0.0, 5.03, 13.44], [2.18, 6.28, 14.31], [2.18, 3.77, 16.15], [0.0, 5.03, 17.99], [2.18, 6.28, 18.86], [0.0, 5.03, 20.64], [2.18, 6.28, 21.51], [2.18, 3.77, 23.35], [0.0, 5.03, 25.2], [2.18, 6.28, 26.06], [0.0, 5.03, 27.84], [2.18, 6.27, 28.71], [2.18, 3.77, 30.59], [0.01, 5.02, 32.45], [2.19, 6.3, 33.26], [1.02, 4.89, 60.67], [2.74, 3.0, 60.5], [0.58, 4.89, 58.17], [3.21, 3.0, 58.0], [2.23, 4.91, 55.1], [0.53, 3.02, 54.86], [2.71, 4.9, 52.58], [0.05, 3.02, 52.33], [1.0, 4.88, 49.58], [2.7, 3.01, 49.33], [0.52, 4.89, 47.06], [3.18, 3.0, 46.81], [2.23, 4.91, 44.06], [0.53, 3.02, 43.81], [2.71, 4.9, 41.53], [0.05, 3.02, 41.28], [0.96, 5.03, 38.47], [2.68, 3.14, 38.2], [0.51, 5.02, 35.96], [3.11, 3.17, 35.68], [1.02, 1.12, 60.67], [2.74, 6.77, 60.5], [0.58, 1.12, 58.17], [3.21, 6.77, 58.0], [2.23, 1.14, 55.1], [0.53, 6.79, 54.86], [2.71, 1.13, 52.58], [0.05, 6.79, 52.33], [1.0, 1.11, 49.58], [2.7, 6.78, 49.33], [0.52, 1.12, 47.06], [3.18, 6.77, 46.81], [2.23, 1.14, 44.06], [0.53, 6.79, 43.81], [2.71, 1.13, 41.53], [0.05, 6.79, 41.28], [0.96, 1.28, 38.41], [2.68, 6.92, 38.17], [0.5, 1.26, 35.84], [3.19, 6.89, 35.69]], "relaxed_positions_A": [[2.18, 1.26, 6.53], [0.0, 2.51, 7.0], [0.0, 0.0, 8.93], [2.18, 1.26, 10.77], [0.0, 2.51, 11.66], [2.18, 1.26, 13.44], [0.0, 2.51, 14.31], [0.0, 0.0, 16.15], [2.18, 1.26, 17.99], [0.0, 2.51, 18.86], [2.18, 1.26, 20.64], [0.0, 2.51, 21.51], [0.0, 0.0, 23.35], [2.18, 1.26, 25.2], [0.0, 2.51, 26.06], [2.18, 1.26, 27.84], [0.02, 2.52, 28.72], [0.02, 7.53, 30.56], [2.2, 1.26, 32.41], [4.38, 2.5, 33.09], [0.0, 5.02, 6.53], [2.18, 6.28, 7.0], [2.18, 3.77, 8.93], [0.0, 5.02, 10.77], [2.18, 6.28, 11.66], [0.0, 5.03, 13.44], [2.18, 6.28, 14.31], [2.18, 3.77, 16.15], [0.0, 5.03, 17.99], [2.18, 6.28, 18.86], [0.0, 5.03, 20.64], [2.18, 6.28, 21.51], [2.18, 3.77, 23.35], [0.0, 5.03, 25.2], [2.18, 6.28, 26.06], [0.0, 5.03, 27.84], [2.19, 6.28, 28.71], [2.2, 3.78, 30.57], [0.04, 5.03, 32.49], [2.22, 6.31, 33.19], [0.99, 4.99, 60.58], [2.71, 3.11, 60.42], [0.55, 4.99, 58.09], [3.18, 3.11, 57.92], [2.2, 5.01, 55.02], [0.5, 3.12, 54.77], [2.68, 5.0, 52.49], [0.02, 3.12, 52.24], [0.97, 4.99, 49.49], [2.67, 3.11, 49.25], [0.49, 4.99, 46.97], [3.14, 3.1, 46.72], [2.2, 5.01, 43.97], [0.5, 3.12, 43.72], [2.68, 5.0, 41.45], [0.02, 3.12, 41.2], [0.92, 5.0, 38.48], [2.62, 3.11, 38.19], [0.46, 4.99, 35.99], [3.06, 3.16, 35.66], [0.99, 1.22, 60.58], [2.71, 6.88, 60.42], [0.55, 1.22, 58.09], [3.18, 6.88, 57.92], [2.2, 1.24, 55.02], [0.5, 6.89, 54.77], [2.68, 1.23, 52.49], [0.02, 6.89, 52.24], [0.97, 1.22, 49.49], [2.67, 6.88, 49.25], [0.49, 1.23, 46.97], [3.14, 6.87, 46.72], [2.2, 1.24, 43.97], [0.5, 6.89, 43.72], [2.68, 1.23, 41.45], [0.02, 6.89, 41.2], [0.91, 1.23, 38.39], [2.62, 6.9, 38.14], [0.44, 1.24, 35.85], [3.14, 6.86, 35.66]], "largest_force_eV_per_A": 0.024}, "notes_on_the_results": {"warnings": ["The calculated cell of GeSe differs in shape from its measured one by over 5%, so the fit and the strains may not be the real crystal's."]}, "run_times": ["structure search with the learned potential PET-MAD and D3 (80 atoms): 90 s on 16 vCPUs (AMD EPYC).", "r²SCAN+rVV10 potentials and edges of a bulk crystal in our DFT code, 2 runs (5 to 8 atoms): 6 to 7 s each on 16 vCPUs (AMD EPYC).", "HSE06 band edges of a bulk crystal in our DFT code, 2 runs (5 to 8 atoms): 7 to 10 s each on 16 vCPUs (AMD EPYC).", "r²SCAN+rVV10 relaxation of a slab in our DFT code, 3 runs (40 to 80 atoms): 29 to 204 s each on 16 vCPUs (AMD EPYC, Intel Xeon).", "r²SCAN+rVV10 single point of a slab in our DFT code, 3 runs (40 to 80 atoms): 41 to 191 s each on 16 vCPUs (AMD EPYC)."]}